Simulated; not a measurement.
{"formula": "Sr2(CN2)BrCl", "space_group": "Cm", "property": "relaxed structure and formation energy", "method": {"name": "r²SCAN", "program": "dft", "known_error": "On compounds other than oxides and halides in our tests, it missed measured formation enthalpies by 0.06 eV per atom and volumes by 1.6% on average. Its competing phases and elements may have used any of our builds. Put on one zero, their energies agreed within 0.13 meV per atom in nine of ten, but about one magnetic run in fifty ended in another state."}, "notes": ["A learned potential took the relaxation's first steps, and DFT finished it. No distortion of lower symmetry was looked for, except any that an order of spins or orbitals brings, so the crystal may be unstable against one.", "The hull is built from a list of measured and predicted phases of these elements, in the same method. Most of those were relaxed by a learned potential and then loosely by DFT, which in a few left the potential's cell as it was.", "A label such as Sr1 counts that element's sites, in the structure's order.", "Our list of phases has no other structure of this formula, so none was compared.", "The gap in r²SCAN is typically 20 to 30% too narrow, by our tests."], "structure": {"cell": {"a": 9.805, "b": 4.303, "c": 7.425, "beta": 97.46}, "sites": [["Sr", "2a", 0, 0, 0], ["Sr", "2a", 0.3644, 0, 0.5591], ["C", "2a", 0.6815, 0, 0.7791], ["N", "2a", 0.5669, 0, 0.8296], ["N", "2a", 0.7963, 0, 0.7292], ["Br", "2a", 0.3099, 0, 0.1336], ["Cl", "2a", 0.0507, 0, 0.4331]], "relaxed_in": "r²SCAN", "before_relaxation": {"source": "a calculated one from the Open Quantum Materials Database", "space_group": "Cm", "cell": {"a": 9.799, "b": 4.295, "c": 7.464, "beta": 97.4}, "sites": [["Sr", "2a", 0, 0, 0], ["Sr", "2a", 0.3635, 0, 0.5599], ["C", "2a", 0.6811, 0, 0.7801], ["N", "2a", 0.5649, 0, 0.8293], ["N", "2a", 0.7973, 0, 0.7314], ["Br", "2a", 0.3102, 0, 0.1345], ["Cl", "2a", 0.0505, 0, 0.4314]]}}, "values": {"formation_energy_eV_per_atom": -1.722, "energy_above_hull_meV_per_atom": 6, "cohesive_energy_eV_per_atom": 5.07, "band_gap_eV": 4.68, "gap_is_direct": false, "least_direct_gap_eV": 5.06, "density_g_per_cm3": 3.53, "volume_Å3_per_atom": 22.19, "magnetic_order": "none", "dimensions_of_bonding": 3, "is_polar": true, "nearest_neighbours_Å": {"C–N": 1.23, "Sr–N": 2.62, "Sr–Cl": 3.05, "Sr–Br": 3.07}, "neighbours": {"Sr1": "3 N (2 at 2.62 and 1 at 2.64 Å), 3 Br (1 at 3.07 and 2 at 3.09 Å) and 1 Cl at 3.19 Å", "Sr2": "3 N (2 at 2.62 and 1 at 2.63 Å), 3 Cl (2 at 3.05 and 1 at 3.10 Å) and 1 Br at 3.13 Å", "C": "2 N at 1.23 Å (180° apart)", "N1 and N2": "1 C at 1.23 Å and 3 Sr at 2.62 to 2.64 Å", "Br": "4 Sr (1 at 3.07, 2 at 3.09 and 1 at 3.13 Å)", "Cl": "4 Sr (2 at 3.05, 1 at 3.10 and 1 at 3.19 Å)"}, "shortest_distances_of_other_pairs_Å": {"Sr–C": 3.32, "Sr–Sr": 4.0}, "lowest_mixture_of_other_formulas": [{"formula": "Sr2(CN2)Br2", "space_group": "C2/m", "share_of_atoms": 0.5, "formation_energy_eV_per_atom": -1.634, "structure_is_from": "OQMD"}, {"formula": "Sr2(CN2)Cl2", "space_group": "C2/m", "share_of_atoms": 0.5, "formation_energy_eV_per_atom": -1.822, "structure_is_from": "the Materials Project"}], "energy_above_that_mixture_meV_per_atom": 6}, "notes_on_the_results": {"notes": ["Through its 3 N, 3 Br and 1 Cl, Sr1 shares edges with 7 Sr, and corners with 4 Sr. Through its 3 N, 1 Br and 3 Cl, Sr2 shares edges with 7 Sr, and corners with 4 Sr. That count leaves out C.", "The formation energy is relative to fcc Sr (ferromagnetic in r²SCAN, unlike the real metal; the moments lower that metal by about 8 meV per Sr atom), graphite, N₂ molecules, solid Br₂ and Cl₂ molecules.", "No moments survive from a start with parallel spins.", "The band gap is indirect, from the zone-boundary point k = (1, 0, −0.5) to Γ. The least direct gap lies at the zone-boundary point k = (1, 0, 0). Here k is in the reciprocal axes of the conventional cell."]}, "run_times": {"relaxation_and_ground_state": ["The learned potential PET-MAD, first guess at the structure, which DFT may not use (7 atoms): 15 s on 4 vCPUs (AMD EPYC).", "r²SCAN single point, 2 runs (7 atoms): 19 s (72 k-points, spin-polarised) and 20 s (240 k-points) on 4 vCPUs (Intel Xeon).", "r²SCAN relaxation (7 atoms, 72 k-points, 5 steps): 17 s on 4 vCPUs (Intel Xeon).", "r²SCAN single point with band energies, 3 runs (7 atoms, 72 k-points): from 10 s (bands at 11 k-points) to 30 s (bands at 126 k-points) on 4 vCPUs (Intel Xeon), summing to 52 s.", "Together these used 8.2 vCPU-minutes."]}}